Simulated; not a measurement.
{"formula": "ThCuIn", "space_group": "F-43m", "property": "orbital make-up of the electronic states", "method": {"name": "r²SCAN, with Löwdin's projections of the states", "program": "our DFT code", "known_error": "In our tests on 61 crystals, our DFT code and VASP agreed within 0.05 eV on a centre and 1 point on a share nine times in ten, but another choice of orbitals often changes a share by 10 to 60% of itself, and typically moves a centre by 0.1 eV, or by 0.3 for an early metal's d and 0.7 for a metal's p."}, "notes": ["Our DFT code projects the states on free atoms' orbitals, made orthogonal by Löwdin's method, and our own script averages over energy, so counts and shares are approximate.", "A shell's centre is the mean energy of the middle 80% of its filled states, over all its element's atoms, and its marks are the means around their 10% and 90% points. Its count includes its share of the bonds, so a formally empty shell has one too.", "Energies are from the Fermi level, and states are counted down to −12 eV, or −17 for Th 6d, In 5s and In 5p. A shell may have gaps between its marks, so its centre is a mean and needn't be a level. Weight in a distant band can pull a mark far out, and the centre too.", "Densities of states are of both spins, and are converged to about 5%, except beside narrow peaks and in dips. Those at the Fermi level are averaged over about 0.1 eV, so beside a steep edge they take in its tail.", "The rest of the states lies in shells that aren't named, such as most elements' outer s, or in no orbital, as between the atoms. Most metals' empty p shells aren't projected on, so their neighbours' counts and shares take in part of that weight.", "The d shell of Th is wide enough to take in part of the neighbours' states, so its weight in the filled states and at the Fermi level can be too high.", "The f shell of Th is empty in the free atom, so its count is mixed in from other states, and its weight in the filled states and at the Fermi level depends much on the projection.", "These states are calculated without spin–orbit coupling, which would split In 5p, Th 5f and Th 6d."], "values": {"filled_shells": {"Th 6d": {"electrons_per_atom": 3.0, "centre_eV": -2.08, "lower_mark_eV": -5.3, "upper_mark_eV": -0.5}, "Th 5f": {"electrons_per_atom": 0.4, "centre_eV": -1.7, "lower_mark_eV": -4.0, "upper_mark_eV": -0.4}, "Cu 3d": {"electrons_per_atom": 9.6, "centre_eV": -3.51, "lower_mark_eV": -3.8, "upper_mark_eV": -3.0}, "In 5s": {"electrons_per_atom": 1.2, "centre_eV": -5.46, "lower_mark_eV": -6.7, "upper_mark_eV": -2.6}, "In 5p": {"electrons_per_atom": 2.3, "centre_eV": -1.69, "lower_mark_eV": -4.1, "upper_mark_eV": -0.4}}, "states_at_the_fermi_level_per_eV_per_atom": 0.1, "mean_states_per_eV_per_atom_in_ranges_from_the_fermi_level": {"−1.5 to 0 eV": 0.79, "−0.3 to 0 eV": 0.18, "0 to 0.3 eV": 0.12, "0 to 1.5 eV": 0.52}, "shares_at_the_fermi_level_percent": {"In 5p": 47, "Th 6d": 26, "Th 5f": 15, "Cu 3d": 5, "the rest": 7}, "states_at_the_fermi_level_per_eV_per_atom_of_its_element": {"Th 6d": 0.077, "Th 5f": 0.045, "Cu 3d": 0.015, "In 5s": 0.001, "In 5p": 0.14}}, "structure": {"cell": {"a": 6.655}, "sites": [["Th", "4a", 0, 0, 0], ["Cu", "4c", 0.25, 0.25, 0.25], ["In", "4b", 0.5, 0.5, 0.5]], "relaxed_in": "r²SCAN", "starting_structure": "a calculated one from the Open Quantum Materials Database"}, "ground_state": {"method": "r²SCAN", "program": "our DFT code", "energy_above_hull_meV_per_atom": 0, "magnetic_order": "none"}, "notes_on_the_results": {"notes": ["Within 1.5 eV of the Fermi level the density of states, per eV and atom and averaged over about 0.1 eV, is highest (1.26) at −0.75 eV. It stays above half of that from −1.63 to −0.33 eV, which reaches beyond those 1.5 eV. Within 1.5 eV of the Fermi level it is lowest (0.082) at +0.05 eV."]}, "run_times": {"this_property": ["Our DFT code, r²SCAN single point with density of states (3 atoms, 9×9×9 k-mesh, 17×17×17 k-mesh for the density of states): 30 s on 4 vCPUs (Intel Xeon)."]}}